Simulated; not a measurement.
{"formula": "Tl3Cu2HgF9", "space_group": "C2", "property": "altermagnetism and spin splitting", "method": {"name": "r²SCAN+U (U = 3 eV on Cu)", "program": "dft", "known_error": "Its classing of a given order agreed with a second analysis for all 137 antiferromagnets in our tests, so it is as sure as the calculated order and structure."}, "notes": ["In the calculated order, spins are opposed in all of the Cu–Cu pairs at 3.97 Å and in none at 4.26 Å. The real crystal's pattern can be another.", "The values leave out spin–orbit coupling.", "The remaining notes are on the crystal's structure and ground state.", "In our tests on five chlorides and bromides, the gap in r²SCAN with a U was up to 1.5 eV too narrow. We have tested no fluoride, whose gap may be several eV too narrow.", "r²SCAN+U can choose the wrong magnetic order, or give one to a crystal that really has none.", "Where Cu is beyond divalent, the gap and the moments can be false: r²SCAN with a U gave both to LaCuO₃, whose films are paramagnetic metals (Wang et al., arXiv:2504.07369, 2025).", "With a U, an order of the d orbitals can distort a crystal far more than it really does."], "structure": {"cell": {"a": 10.234, "b": 6.08, "c": 7.424, "beta": 91.72}, "sites": [["Tl", "2a", 0, 0, 0], ["Tl", "4c", 0.1674, 0.5277, 0.6736], ["Cu", "4c", 0.1611, 0.5091, 0.1552], ["Hg", "2b", 0, 0.0313, 0.5], ["F", "2a", 0, 0.4979, 0], ["F", "4c", 0.0767, 0.7665, 0.3201], ["F", "4c", 0.0857, 0.29, 0.3074], ["F", "4c", 0.1835, 0.0076, 0.6894], ["F", "4c", 0.2377, 0.7161, 0.9992]], "relaxed_in": "r²SCAN+U (U = 3 eV on Cu)", "starting_structure": "a calculated one from the Alexandria database"}, "values": {"is_altermagnet": false, "largest_spin_moment_within_a_sphere_μB": 0.79, "best_other_order_less_best_altermagnet_meV_per_magnetic_atom": -5.6}, "ground_state": {"method": "r²SCAN+U", "program": "dft", "energy_above_hull_meV_per_atom": 16, "magnetic_order": "antiferromagnetic"}, "notes_on_the_results": {"notes": ["It isn't an altermagnet, since a translation takes one spin's atoms to the other's, which makes the two spins' bands the same at every k-point. Of the orders that were searched, the best altermagnet lies 5.6 meV per Cu higher. That compares the best order of each sort on the structure and k-points of the search's rougher runs, and so leaves out what each gains by relaxing.", "The remaining notes are on the crystal's structure and ground state.", "The crystal's relaxation began in space group P-3m1 with 15 atoms in the primitive cell, and didn't keep that symmetry."]}}